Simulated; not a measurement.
{"material": "amorphous Ta₃₉Hf₃₁Ti₂₁Zr₉ oxide", "family": "amorphous high-κ oxides", "design": {"base": "Ta", "second": "Zr", "second_percent": 9, "third": "Hf", "third_percent": 31, "fourth": "Ti", "fourth_percent": 21, "nitrogen": 0}, "nominal_atomic_percent": {"Hf": 9.7, "O": 68.7, "Ta": 12.21, "Ti": 6.57, "Zr": 2.82}, "method": "One cell of this glass, which learned potentials quenched from the melt and DFT then relaxed. One cell's values scatter about the glass's. Springs kept the hot anions from pairing. So fast a quench leaves more disorder than a real glass has, and the composition may really crystallise or unmix. VASP then calculated the cells in r²SCAN+rVV10 at one k-point, without spin. A cell counts as relaxed if no force is over 0.15 eV/Å. A learned potential proposes how the ions follow a strain or a field, and directions in which it slides are pinned. That can leave one cell's modulus a fifth too high. The moduli are Voigt's averages, an upper bound. Neighbours are counted within 1.32 times the cation's usual distance to its three nearest anions, and their means are over the cations. The mean bond length averages each kind of bond's median. The formation energy is from the elements' crystals and molecules, whose runs had their own cutoff and k-meshes, with no correction. The electrons' responses are plain r²SCAN's. The spectrum is of independent electrons on a finer mesh, with the empty bands raised by HSE06's shift. Tauc's line is fitted where α is 30,000 to 200,000 per cm, and no gap is given where it ends well below the cells' lowest transitions. The index is at 633 nm, from ε∞ in a finite field, with that spectrum's dispersion.", "check_against_measurements": {"summary": "Against measurements on dense films and bulk glasses of oxides and oxynitrides, this method's mean error, and its root-mean-square error in a change, were: density 1% low and 5% (45 cases); Young's modulus 18% low and 21% (29 cases); index 1% high and 3% (34 cases); dielectric constant κ 3% low and 37% (76 cases); Tauc gap 13% low and 23% (31 cases, and 1 with no value). Over amorphous materials of all sorts, they were 1% high and 2% for 50 bond lengths, and 1% high and 13% for 53 coordination numbers. No formation energy or thermal conductivity was compared.", "properties": {"density": {"bar": "met", "least_change_taken_as_resolved": "12%"}, "Young's modulus": {"bar": "missed, with an error in a change of 21% (23% among films), against a bar of 11% and 64% for predicting no change", "least_change_taken_as_resolved": "26%"}, "refractive index": {"bar": "missed, with an error in a change of 4.1% among films, against a bar of 3.5% and 19% for predicting no change", "least_change_taken_as_resolved": "7%"}, "dielectric constant κ": {"bar": "missed, with an error in a change of 37% (45% among films), against a bar of 15% and 90% for predicting no change", "least_change_taken_as_resolved": "57%"}, "Tauc gap": {"bar": "missed, with an error in a change of 23%, against a bar of 9% and 39% for predicting no change", "least_change_taken_as_resolved": "26%"}, "mean bond length": {"bar": "missed, with an error in a change of 2.7% among films, against a bar of 2% and 22% for predicting no change", "least_change_taken_as_resolved": "4%"}, "mean coordination number": {"bar": "missed, with an error in a change of 13% (15% among films), against a bar of 10% and 69% for predicting no change", "least_change_taken_as_resolved": "17%"}}}, "atoms_in_the_cell": {"Hf": 9, "O": 68, "Ta": 12, "Ti": 7, "Zr": 3}, "density_g_per_cm3": 7.201, "youngs_modulus_gpa": 102.921, "mean_coordination": 5.806, "mean_bond_length_angstrom": 2.008, "formation_energy_ev_per_atom": -3.335, "static_dielectric_constant": 23.801, "refractive_index": 2.154, "tauc_gap_ev": 4.541, "bulk_modulus_gpa": 98.527, "shear_modulus_gpa": 38.812, "electronic_dielectric_constant": 4.458, "hse06_gap_between_levels_at_gamma_ev": 4.4, "failures": [], "structure_from_the_learned_potential": {"cubic_cell_side_angstrom": 10.839, "positions_angstrom": {"Hf": [[5.624, 4.07, 7.763], [0.894, 10.168, 2.212], [3.912, 1.332, 6.907], [2.173, 0.168, 9.673], [5.445, 9.935, 4.978], [9.285, 6.218, 8.882], [2.982, 2.161, 1.459], [1.26, 8.046, 9.926], [1.203, 3.025, 7.318]], "O": [[2.41, 1.655, 8.212], [4.502, 3.424, 9.705], [10.061, 0.416, 3.552], [8.401, 1.647, 5.491], [2.516, 9.047, 2.088], [7.148, 5.127, 9.103], [10.596, 2.667, 5.858], [9.445, 4.485, 10.049], [1.685, 4.735, 6.051], [8.347, 0.948, 8.41], [4.869, 10.77, 3.134], [7.843, 7.26, 10.334], [6.631, 5.336, 0.799], [5.185, 2.277, 1.392], [2.71, 6.943, 8.848], [1.83, 6.322, 0.209], [3.062, 9.123, 10.29], [5.683, 8.149, 9.116], [8.343, 3.826, 1.704], [1.061, 9.315, 4.258], [8.809, 4.936, 4.202], [7.355, 3.326, 6.963], [3.627, 10.333, 5.922], [7.388, 1.141, 2.703], [4.061, 10.657, 8.519], [6.284, 0.118, 10.147], [0.81, 0.292, 6.243], [1.454, 9.477, 8.304], [0.828, 9.945, 0.166], [6.714, 10.293, 6.719], [9.098, 9.546, 9.735], [4.52, 8.337, 3.964], [0.308, 6.899, 8.427], [0.765, 7.542, 5.987], [5.301, 8.961, 0.908], [4.224, 3.422, 6.501], [8.496, 6.783, 2.042], [9.616, 5.068, 7.248], [8.142, 9.893, 1.174], [5.637, 1.265, 5.249], [3.887, 2.565, 3.447], [10.024, 8.861, 2.579], [4.764, 5.643, 8.755], [2.363, 2.157, 5.718], [6.489, 3.635, 3.626], [5.639, 1.846, 7.992], [8.385, 7.64, 7.66], [7.142, 2.47, 10.333], [4.424, 6.371, 0.22], [0.101, 3.841, 1.092], [2.846, 4.122, 0.813], [7.393, 9.7, 4.16], [8.967, 7.602, 4.938], [10.724, 2.561, 8.699], [9.569, 1.349, 0.203], [2.016, 4.599, 8.514], [0.528, 6.442, 3.229], [3.829, 5.32, 4.358], [6.226, 6.286, 3.653], [9.329, 10.066, 6.116], [6.161, 8.127, 5.843], [3.304, 7.112, 6.301], [3.772, 0.776, 0.071], [1.671, 3.856, 3.325], [10.333, 7.358, 10.798], [5.892, 5.518, 6.333], [1.824, 0.994, 2.49], [1.485, 1.853, 10.758]], "Ta": [[3.229, 5.275, 10.031], [4.864, 9.578, 9.927], [7.606, 5.26, 2.786], [7.253, 1.284, 6.984], [8.287, 0.19, 10.249], [2.905, 3.705, 4.692], [5.801, 1.995, 3.328], [6.058, 6.455, 10.059], [8.025, 8.676, 6.213], [1.842, 6.308, 7.209], [5.051, 6.593, 5.113], [10.685, 7.819, 4.186]], "Ti": [[5.384, 1.966, 10.397], [4.254, 9.208, 2.36], [7.839, 4.089, 0.006], [10.139, 0.774, 5.365], [10.674, 2.694, 10.496], [8.914, 8.069, 0.785], [8.402, 10.508, 2.921]], "Zr": [[1.791, 9.465, 6.273], [8.974, 3.878, 5.863], [1.234, 5.135, 1.799]]}}, "structure_relaxed_by_dft": {"cubic_cell_side_angstrom": 10.808, "positions_angstrom": {"Hf": [[5.61, 4.071, 7.728], [0.891, 10.145, 2.226], [3.894, 1.33, 6.898], [2.157, 0.184, 9.664], [5.421, 9.902, 4.968], [9.255, 6.198, 8.86], [2.986, 2.176, 1.481], [1.246, 8.04, 9.902], [1.182, 2.994, 7.296]], "O": [[2.415, 1.677, 8.223], [4.49, 3.425, 9.69], [10.042, 0.435, 3.501], [8.408, 1.623, 5.48], [2.485, 8.971, 2.102], [7.13, 5.12, 9.053], [10.584, 2.671, 5.798], [9.403, 4.464, 10.004], [1.672, 4.714, 6.023], [8.322, 0.938, 8.383], [4.856, 10.741, 3.121], [7.829, 7.233, 10.312], [6.618, 5.32, 0.812], [5.177, 2.274, 1.39], [2.707, 6.933, 8.808], [1.826, 6.315, 0.19], [3.045, 9.099, 10.269], [5.669, 8.121, 9.059], [8.324, 3.788, 1.699], [1.02, 9.344, 4.279], [8.806, 4.931, 4.166], [7.334, 3.319, 6.922], [3.613, 10.301, 5.914], [7.374, 1.139, 2.678], [4.049, 10.635, 8.491], [6.272, 0.105, 10.116], [0.799, 0.34, 6.308], [1.439, 9.467, 8.299], [0.824, 9.932, 0.178], [6.719, 10.252, 6.685], [9.12, 9.511, 9.699], [4.495, 8.31, 3.948], [0.301, 6.888, 8.407], [0.753, 7.547, 5.987], [5.284, 8.911, 0.897], [4.213, 3.414, 6.462], [8.478, 6.764, 2.04], [9.625, 5.041, 7.227], [8.097, 9.854, 1.164], [5.643, 1.257, 5.249], [3.885, 2.546, 3.454], [9.986, 8.839, 2.574], [4.74, 5.631, 8.722], [2.365, 2.125, 5.709], [6.484, 3.626, 3.622], [5.621, 1.855, 7.991], [8.349, 7.603, 7.641], [7.124, 2.44, 10.301], [4.416, 6.349, 0.222], [0.091, 3.888, 1.065], [2.84, 4.126, 0.813], [7.365, 9.659, 4.139], [8.909, 7.526, 4.917], [10.68, 2.537, 8.681], [9.541, 1.345, 0.219], [1.998, 4.583, 8.481], [0.556, 6.441, 3.26], [3.804, 5.298, 4.315], [6.201, 6.272, 3.634], [9.345, 9.986, 6.03], [6.121, 8.101, 5.829], [3.286, 7.083, 6.257], [3.762, 0.776, 0.082], [1.673, 3.804, 3.268], [10.308, 7.324, 10.783], [5.871, 5.507, 6.311], [1.863, 0.969, 2.505], [1.486, 1.864, 10.761]], "Ta": [[3.216, 5.256, 9.996], [4.849, 9.543, 9.893], [7.568, 5.241, 2.77], [7.224, 1.292, 6.956], [8.279, 0.177, 10.217], [2.872, 3.694, 4.68], [5.781, 1.983, 3.317], [6.042, 6.443, 10.024], [7.994, 8.64, 6.186], [1.818, 6.287, 7.197], [5.008, 6.578, 5.093], [10.63, 7.809, 4.196]], "Ti": [[5.361, 1.945, 10.346], [4.226, 9.177, 2.348], [7.816, 4.06, 0.013], [10.141, 0.772, 5.331], [10.647, 2.695, 10.48], [8.897, 8.047, 0.803], [8.379, 10.48, 2.907]], "Zr": [[1.771, 9.455, 6.273], [8.956, 3.873, 5.823], [1.237, 5.16, 1.803]]}}, "run_times": ["melt and quench on the learned potential PET-MAD-S 1.6 (with VASP's single points, to correct its pressure), 6 runs (96 to 102 atoms): 9,287 to 11,154 s each on 4 vCPUs (AMD EPYC).", "r²SCAN+rVV10 relaxation in VASP, 6 runs (96 to 102 atoms): 409 to 2,057 s each on 16 vCPUs (AMD EPYC, Intel Xeon).", "r²SCAN response to a field in VASP, 4 runs (99 to 102 atoms): 2,194 to 2,755 s each on 16 vCPUs (AMD EPYC, Intel Xeon).", "r²SCAN+rVV10 force constants in VASP, 4 runs (99 to 102 atoms): 931 to 1,321 s each on 16 vCPUs (AMD EPYC, Intel Xeon).", "r²SCAN+rVV10 elastic constants in VASP, 5 runs (99 to 102 atoms): 1,174 to 2,902 s each on 16 vCPUs (AMD EPYC, Intel Xeon).", "HSE06 levels in VASP, 4 runs (99 to 102 atoms): 168 to 408 s each on 16 vCPUs (AMD EPYC, Intel Xeon).", "r²SCAN optical spectrum in VASP, 4 runs (99 to 102 atoms): 608 to 1,154 s each on 16 vCPUs (AMD EPYC, Intel Xeon).", "r²SCAN+rVV10 elastic constants in VASP, with no result: 919 s on 16 vCPUs (Intel Xeon)."]}